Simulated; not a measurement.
{"formula": "Ca2AgBiS4", "space_group": "Fmm2", "property": "point defect", "of": {"defect": "S vacancy", "site": ["S", "8d", 0.2394, 0, 0.7117]}, "method": {"name": "r²SCAN supercell at one k-point, searched from several starting structures in PBEsol, corrected for its size, and set against HSE06's band edges", "program": "VASP 6.6.1, with our DFT code for the band edges and the permittivity, and pydefect 0.10.1 for the correction", "known_error": "Seven anion vacancies' levels were 0.6 eV from measured ones on average; formation energies were 0.5 eV off for Schottky and Frenkel pairs, nearly all in halides, and a like calculation of neutral oxygen vacancies was 0.8 eV off."}, "notes": ["The remaining notes are on the crystal's structure and ground state.", "The ground state's two gaps alone don't show whether spin–orbit coupling has inverted the bands.", "r²SCAN puts Cu's and Ag's filled d levels too high, so such a compound's gap is typically 0.6 to 1.1 eV too narrow, and can close.", "With spin–orbit coupling a gap in r²SCAN is usually too narrow, unless the bands are inverted, so it needn't be nearer the real one than the gap without."], "caution": "Some of these results are doubtful; see the notes after them.", "values": {"host_band_gap_eV": 1.31, "stable_charges": [2, 0], "further_charges_may_be_stable": true, "transition_levels": [{"charges": "+2/0", "above_valence_band_eV": 0.58, "below_conduction_band_eV": 0.73}], "formation_energy_with_fermi_level_at_valence_band_top_eV": {"+2": 0.59, "+1": 1.2, "0": 1.75}, "formation_energy_with_fermi_level_in_mid_gap_eV": 1.75, "growth_for_these_energies": {"favours_the_defect": "most", "chemical_potentials_from_elements_at_0_K_eV": {"S": -0.4}, "in_equilibrium_with": ["the phases into which the crystal would decompose, in its place", "elemental Ag", "solid AgBiS₂ from our own calculations", "solid AgBi₃S₅ from the Materials Project"]}, "opposite_growth": {"chemical_potentials_from_elements_at_0_K_eV": {"S": -0.03}, "in_equilibrium_with": ["the phases into which the crystal would decompose, in its place", "solid AgBiS₂ from our own calculations", "solid AgBi₃S₅ from the Materials Project", "solid AgS₂ (structure by analogy)"], "adds_to_formation_energy_eV": 0.37}, "capture_of_a_carrier": {"charge_before": 2, "captures": "electron", "zero_phonon_line_eV": 0.69, "relaxation_energy_eV": 0.56, "mean_phonon_energy_meV": 13, "huang_rhys_factor": 44.6, "classical_barrier_to_nonradiative_capture_eV": 0.01, "emission_peak_if_radiative_eV": null, "emission_width_at_300_K_eV": null}}, "structure": {"cell": {"a": 8.003, "b": 11.466, "c": 8.03}, "sites": [["Ag", "4a", 0, 0, 0], ["Ca", "8b", 0.25, 0.25, 0.2178], ["Bi", "4a", 0, 0, 0.4846], ["S", "8c", 0, 0.2459, 0.4687], ["S", "8d", 0.2394, 0, 0.7117]], "relaxed_in": "r²SCAN", "starting_structure": "a calculated one from the Alexandria database"}, "ground_state": {"method": "r²SCAN", "program": "our DFT code", "energy_above_hull_meV_per_atom": 13, "magnetic_order": "none"}, "notes_on_the_results": {"notes": ["Charges from +2 to 0 were calculated, in a supercell of 48 atoms whose images lie 10.6 Å apart. There, at one mean-value k-point, away from Γ, VASP relaxed seven defect structures with PBEsol, and then, with r²SCAN, the best at each charge that the defect held. A relaxation stops, often at its first step in the second functional, once it is predicted to gain under 4 meV more in the first or 8 meV in the second, and that gain is counted. One that runs out of steps may have up to 50 meV left. The size correction (after Kumagai and Oba) uses a static permittivity of 26 to 71 by axis. Of two sites it is on the one that is lowest at a charge of +2, by 0.72 eV in PBEsol. Its other charges were started only there, and on another site its levels may differ.", "Aligned by the mean electrostatic potential, HSE06's valence-band top lies 0.35 eV below r²SCAN's, and its conduction-band bottom 0.05 eV above r²SCAN's, whose gap is 0.91 eV with the supercell's settings. These values leave out spin–orbit coupling, which narrows the ground state's gap by 0.68 eV. Unless it is said below, a deep level stays put while those edges move, so its depth changes by that edge's shift.", "The level (+2/0) takes more than one electron at once, but there the charge +1 lies 0.04 eV higher, so near that a negative U isn't shown.", "At a charge of +2, its 2 nearest Bi (at first 2.65 to 3.02 Å away) move by up to 0.3 Å outwards and 0.1 Å inwards, its 2 nearest Ag (at first 2.69 to 3.01 Å away) move by up to 0.4 Å outwards, and its 2 nearest Ca (at first 2.87 Å away) move about 0.15 Å outwards. At a charge of 0, its 2 nearest Bi (at first 2.65 to 3.02 Å away) move by 0.1 to 0.4 Å inwards, its 2 nearest Ag (at first 2.69 to 3.01 Å away) move by up to 0.1 Å outwards and 0.9 Å inwards, and its 2 nearest Ca (at first 2.87 Å away) move about 0.1 Å outwards.", "These energies put the crystal 13 meV per atom above its competing phases of other formulas, which is within the functional's error, so it is taken as level with them, which narrows the chemical potentials' range or fixes them.", "At a charge of +2 the defect can capture an electron from the conduction-band bottom, which frees 0.69 eV. The atoms then move, by 12.7 amu^½ Å in mass-weighted distance, and give 0.56 eV to phonons, so the emission peaks at 0.13 eV. Of that relaxation, 0.08 eV is the correction for the cell's size, mostly for the ions' polarisation beyond it. The motion and its forces are only those within the cell. By the forces that set off that motion, the phonons' mean energy is 13 meV, and so the Huang–Rhys factor is 45. That makes the band 0.20 eV wide at half its height in the cold, and 0.41 eV at 300 K. The two states' parabolas cross 0.01 eV up, which is the classical barrier to capture without light. Any error in HSE06's gap passes into these energies. This capture is at the level (+2/+1), 0.62 eV above the valence-band top and 0.69 eV below the conduction-band bottom. That isn't among the levels above, since the state at a charge of +1 misses being stable by 0.04 eV where it comes nearest. In that state, with one unpaired electron and 55% of the atoms' spin on one Bi, its 2 nearest Bi (at first 2.65 to 3.02 Å away) move by 0.1 to 0.4 Å inwards, its 2 nearest Ag (at first 2.69 to 3.01 Å away) move by up to 0.5 Å outwards and 0.1 Å inwards, and its 2 nearest Ca (at first 2.87 Å away) move about 0.15 Å outwards. Stiff modes rule the phonons' mean energy, so the Huang–Rhys factor is a lower bound. By these energies so much of what the capture frees goes to phonons that it would hardly give light, so its peak and width are only for information. In our tests in GaN, this method's emission peaks were 0.15 to 0.9 eV too low.", "No run was made at a negative charge, since the search stops where PBEsol shows no level of the defect's own for more electrons, so such a state isn't ruled out."]}, "run_times": {"this_property": ["Our DFT code, r²SCAN single point (8 atoms, 4×4×4 k-mesh): 14 s on 4 vCPUs (AMD EPYC).", "Our DFT code, HSE06 single point with band energies (8 atoms, 75 k-points, bands at 7 k-points): 79 s on 16 vCPUs (AMD EPYC).", "Our DFT code, HSE06 single point (8 atoms, 75 k-points): 37 s on 16 vCPUs (AMD EPYC).", "Our DFT code, r²SCAN single point with band energies (8 atoms, 5×5×5 k-mesh, bands at 4 k-points): 10 s on 4 vCPUs (AMD EPYC).", "Our DFT code, r²SCAN DFPT Γ-point phonons, permittivity and Born charges with their ground state (8 atoms, 128 k-points, 9×9×9 k-mesh for the density and further k-points of its own for the field's response): 2.1 min on 16 vCPUs (AMD EPYC).", "Our DFT code, r²SCAN DFPT Γ-point phonons with their ground state (8 atoms, 432 k-points): 50 s on 16 vCPUs (AMD EPYC).", "pydefect, finite-size charge corrections, 9 runs: 2 to 3 s each on 4 vCPUs (AMD EPYC), summing to 19 s.", "Its runs, timed or not, include those on the perfect crystal, and any on an element, but not those behind its hull of competing phases."]}}